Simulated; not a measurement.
{"formula": "Sc2CF2", "space_group": "P-3m1", "property": "point defect", "of": {"defect": "O on F's site"}, "method": {"name": "HSE06 supercell at one k-point, with the atoms held where r²SCAN+rVV10 left them after a search in PBEsol, and corrected for its size", "program": "VASP 6.6.1, with our DFT code for the band gap and the permittivities, and pydefect 0.10.1 for the correction"}, "notes": ["Charges from +1 to −1 were calculated, in a supercell of 90 atoms whose images lie 9.9 Å apart. There, at one mean-value k-point, away from Γ, VASP relaxed eight defect structures with PBEsol, and then, with r²SCAN+rVV10, the best at each charge that the defect held. A relaxation stops, often at its first step in the second functional, once it is predicted to gain under 4 meV more in the first or 8 meV in the second, and that gain is counted. One that runs out of steps may have up to 50 meV left. The size correction (after Kumagai and Oba) uses a static permittivity of 10 to 31 by axis.", "Only the nearest neighbours are listed, so longer bonds may be left out.", "The remaining notes are on the crystal's structure and ground state.", "The gap in r²SCAN+rVV10 is typically 20 to 30% too narrow, by our tests."], "caution": "Some of these results are doubtful; see the notes after them.", "structure": {"cell": {"a": 3.302, "c": 6.435}, "sites": [["Sc", "2d", "1/3", "2/3", 0.1954], ["C", "1a", 0, 0, 0], ["F", "2d", "1/3", "2/3", 0.6367]], "relaxed_in": "r²SCAN+rVV10", "starting_structure": "a calculated one from the Open Quantum Materials Database"}, "values": {"host_band_gap_eV": 1.85, "stable_charges": [0, -1], "transition_levels": [{"charges": "0/-1", "above_valence_band_eV": null, "below_conduction_band_eV": null}]}, "ground_state": {"method": "r²SCAN+rVV10", "program": "our DFT code", "energy_above_hull_meV_per_atom": 0, "magnetic_order": "none"}, "notes_on_the_results": {"notes": ["VASP then ran HSE06 on two of the defect's structures and on the perfect cell, with the atoms held. Those are the states that were stable in r²SCAN or might become so, and the hybrid hasn't tested any other charge. The valence-band top is the perfect cell's highest level, moved by r²SCAN's step from its k-point to the true top, and the gap of 1.9 eV is HSE06's by our DFT code.", "A carrier is widely spread in the hybrid. In so small a cell its exchange with itself and the size correction then make its level too deep, so that isn't settled. In our tests such acceptors came out 0.15 to 0.35 eV deeper than measured.", "As the Fermi level rises through the gap, the defect's charge goes from 0 to −1. (0/−1) isn't settled, and came out 0.32 eV above the valence-band top and 1.54 eV below the conduction-band bottom. No positive state was found to be stable in the gap.", "Counting from the valence-band top, the study from r²SCAN+rVV10's energies, in the same gap, has (0/−1) not settled.", "At a charge of −1, it has 3 Sc at 2.06 Å and 3 F at 2.66 Å, where F had 3 Sc at 2.19 Å and 3 F at 2.59 Å. At a charge of 0, with one unpaired electron and 46% of the atoms' spin on three C, it has 3 Sc at 2.04 Å and 3 F at 2.66 Å, where F had 3 Sc at 2.19 Å and 3 F at 2.59 Å.", "At a charge of 0 a carrier has a wide orbital, which in so small a cell gains up to 0.12 eV too much by exchange with itself, so it may be bound that much less. At a charge of 0 the structure wasn't relaxed in the hybrid, and may spread the hole too far in so polar a crystal, so its level may be deeper.", "Not every starting structure settled in the search for a distortion that traps a hole at a charge of −1, so a lower state at a charge of 0 may have been missed."], "on_the_method": {"known_error": "Only two deep acceptors' levels were checked, which were 0.06 and 0.13 eV deeper than measured."}}, "run_times": {"this_property": ["Our DFT code, r²SCAN single point, 2 runs (5 atoms): 3 s (726 k-points) and 4 s (196 k-points) on 4 vCPUs (AMD EPYC).", "Our DFT code, r²SCAN single point with band energies, 2 runs (5 atoms, 196 k-points): 3 s (bands at 132 k-points) and 4 s (bands at 22 k-points) on 4 vCPUs (AMD EPYC).", "Our DFT code, HSE06 single point with band energies (5 atoms, 288 k-points, bands at 1 k-point): 20 s on 16 vCPUs (Intel Xeon).", "Our DFT code, r²SCAN single point with band energies (5 atoms, 375 k-points, bands at 4 k-points): 6 s on 4 vCPUs (Intel Xeon).", "Our DFT code, r²SCAN DFPT Γ-point phonons, permittivity and Born charges with their ground state (5 atoms, 288 k-points, further k-points of its own for the field's response): 47 s on 4 vCPUs (Intel Xeon).", "pydefect, finite-size charge corrections, 11 runs: 2 to 3 s each on 4 vCPUs, summing to 25 s.", "Its runs, timed or not, include those on the perfect crystal, and the semilocal search for the defect's structures."]}}